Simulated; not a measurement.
{"formula": "Ba5OSe4", "space_group": "I4", "property": "infrared spectrum", "method": {"name": "r²SCAN+rVV10, from the harmonic vibrations at Γ and the Born charges, with the response to a field in r²SCAN", "program": "dft", "known_error": "In our tests of r²SCAN on 200 measured infrared and Raman lines of 41 crystals, half of the frequencies were within 1.6% and nine in ten within 7%, soft ones worst, but no intensity was compared with a measurement."}, "notes": ["By symmetry, the optical modes are 6B, seen in Raman spectra alone; and 7A + 7E, seen in both Raman and infrared spectra.", "Only a few kinds of bond are examined in naming a mode's motion, so it may also stretch others.", "The lines are at their harmonic, transverse frequencies. Stability away from Γ wasn't calculated. Intensities are areas, averaged over directions and for a mole of the formula as it's written. A relative one has the largest as 100, and is null where symmetry forbids the line. Brackets give the direction of the field that is absorbed. Only the main shares of the kinetic energy are given.", "The remaining notes are on the crystal's structure and ground state.", "The gap in r²SCAN+rVV10 is typically 20 to 30% too narrow, by our tests."], "values": {"infrared_active_lines": 14, "strongest_line_cm-1": 42, "its_intensity_km_per_mol": 695, "total_intensity_km_per_mol": 2968, "highest_polar_longitudinal_frequency_cm-1": 301, "lines": [{"frequency_cm-1": 41, "symmetry": "B", "relative_intensity": null, "raman_active": true, "kinetic_energy": "Ba 98%"}, {"frequency_cm-1": 42, "symmetry": "E (⊥ c)", "relative_intensity": 100, "raman_active": true, "kinetic_energy": "Ba 71%, O 18%", "motion": "stretches Ba–O"}, {"frequency_cm-1": 63, "symmetry": "B", "relative_intensity": null, "raman_active": true, "kinetic_energy": "Ba 66%, Se 34%"}, {"frequency_cm-1": 67, "symmetry": "E (⊥ c)", "relative_intensity": 0, "raman_active": true, "kinetic_energy": "Ba 63%, Se 37%"}, {"frequency_cm-1": 79, "symmetry": "A (∥ c)", "relative_intensity": 0, "raman_active": true, "kinetic_energy": "Ba 92%"}, {"frequency_cm-1": 82, "symmetry": "A (∥ c)", "relative_intensity": 4, "raman_active": true, "kinetic_energy": "Ba 79%, Se 20%"}, {"frequency_cm-1": 93, "symmetry": "E (⊥ c)", "relative_intensity": 15, "raman_active": true, "kinetic_energy": "Ba 51%, Se 48%"}, {"frequency_cm-1": 97, "symmetry": "A (∥ c)", "relative_intensity": 7, "raman_active": true, "kinetic_energy": "Ba 68%, Se 30%"}, {"frequency_cm-1": 101, "symmetry": "B", "relative_intensity": null, "raman_active": true, "kinetic_energy": "Ba 54%, Se 46%"}, {"frequency_cm-1": 107, "symmetry": "A (∥ c)", "relative_intensity": 0, "raman_active": true, "kinetic_energy": "Se 74%, Ba 26%"}, {"frequency_cm-1": 114, "symmetry": "E (⊥ c)", "relative_intensity": 31, "raman_active": true, "kinetic_energy": "Ba 61%, Se 35%"}, {"frequency_cm-1": 118, "symmetry": "B", "relative_intensity": null, "raman_active": true, "kinetic_energy": "Se 90%"}, {"frequency_cm-1": 119, "symmetry": "A (∥ c)", "relative_intensity": 57, "raman_active": true, "kinetic_energy": "Ba 55%, Se 45%"}, {"frequency_cm-1": 123, "symmetry": "E (⊥ c)", "relative_intensity": 5, "raman_active": true, "kinetic_energy": "Se 61%, Ba 38%"}, {"frequency_cm-1": 123, "symmetry": "B", "relative_intensity": null, "raman_active": true, "kinetic_energy": "Se 65%, Ba 35%"}, {"frequency_cm-1": 142, "symmetry": "B", "relative_intensity": null, "raman_active": true, "kinetic_energy": "Se 64%, Ba 36%"}, {"frequency_cm-1": 144, "symmetry": "E (⊥ c)", "relative_intensity": 60, "raman_active": true, "kinetic_energy": "Se 60%, Ba 29%"}, {"frequency_cm-1": 146, "symmetry": "A (∥ c)", "relative_intensity": 3, "raman_active": true, "kinetic_energy": "Se 92%"}, {"frequency_cm-1": 172, "symmetry": "E (⊥ c)", "relative_intensity": 76, "raman_active": true, "kinetic_energy": "O 64%, Ba 20%, Se 17%", "motion": "stretches Ba–O"}, {"frequency_cm-1": 267, "symmetry": "A (∥ c)", "relative_intensity": 68, "raman_active": true, "kinetic_energy": "O 95%", "motion": "stretches Ba–O"}]}, "structure": {"cell": {"a": 10.071, "c": 6.557}, "sites": [["Ba", "2a", 0, 0, 0], ["Ba", "8c", 0.0894, 0.2741, 0.4414], ["O", "2a", 0, 0, 0.3828], ["Se", "8c", 0.093, 0.3008, 0.9374]], "relaxed_in": "r²SCAN+rVV10", "starting_structure": "a calculated one from the Alexandria database"}, "ground_state": {"method": "r²SCAN+rVV10", "program": "dft", "energy_above_hull_meV_per_atom": 85, "magnetic_order": "none"}, "notes_on_the_results": {"notes": ["The Born charges, as means over directions and each element's atoms, are 2.54 for Ba, −2.72 for O and −2.50 for Se."]}, "run_times": {"this_property": ["r²SCAN+rVV10 finite-difference Γ-point phonons with their ground state (10 atoms, 45 k-points): 1.8 min on 16 vCPUs (Intel Xeon).", "r²SCAN DFPT permittivity and Born charges with their ground state (10 atoms, 45 k-points, further k-points of its own for the field's response): 29 s on 16 vCPUs (AMD EPYC).", "Together these used 36 vCPU-minutes."]}}